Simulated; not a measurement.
{"formula": "Hf3Co2Ga3", "space_group": "Cmcm", "property": "relaxed structure and formation energy", "method": {"name": "r²SCAN", "program": "dft", "known_error": "On magnetic metals in our tests, it missed measured formation enthalpies by 0.08 eV per atom and volumes by 2% on average. Its competing phases and elements may have used any of our builds. Put on one zero, their energies agreed within 0.13 meV per atom in nine of ten, but about one magnetic run in fifty ended in another state."}, "notes": ["A learned potential took the relaxation's first steps, and DFT finished it. No distortion of lower symmetry was looked for, except any that an order of spins or orbitals brings, so the crystal may be unstable against one.", "The values with spin–orbit coupling rest on a further run, with no atom moved and the spins started along c. All the others leave it out.", "The hull is built from a list of measured and predicted phases of these elements, in the same method. Most of those were relaxed by a learned potential and then loosely by DFT, which in a few left the potential's cell as it was.", "In our tests the cohesive energies of 22 transition metals missed by 0.4 eV per atom on average, and a compound carries its elements' errors in proportion.", "The states at the Fermi level are averaged over about 0.1 eV.", "A label such as Hf1 counts that element's sites, in the structure's order.", "The formation energy is relative to hcp Hf, ferromagnetic fcc Co (lower in r²SCAN than its usual form) and α-Ga.", "Our list of phases has no other structure of this formula, so none was compared.", "r²SCAN puts the magnetic metals Cr, Fe and Co too low in energy beside many of their compounds, so one that has been made can seem unstable, most of all where that element is among its competing phases. In our tests, the formation energies of CoSb, Co₂P, Zr₂Co, HfCo₂, FeGe, FeSi and Cr₃Si lay about 0.1 to 0.2 eV per atom above measured ones, but those of Pt's alloys with Cr or Fe (CrPt₃, FePt, FePt₃ and Fe₃Pt) lay about as far below."], "caution": "Some of these results are doubtful; see the notes after them.", "values": {"formation_energy_eV_per_atom": -0.467, "energy_above_hull_meV_per_atom": 69, "cohesive_energy_eV_per_atom": 5.1, "band_gap_eV": 0.0, "states_at_fermi_level_per_eV_per_atom": 0.52, "unenhanced_sommerfeld_coefficient_mJ_per_K2_per_mol_of_atoms": 1.23, "density_g_per_cm3": 11.08, "volume_Å3_per_atom": 16.15, "magnetic_order": "antiferromagnetic", "kind_of_order_is_decided_in_this_method": true, "net_moment_μB_per_formula_unit": 0.0, "formation_energy_with_spin_orbit_eV_per_atom": -0.469, "band_gap_with_spin_orbit_eV": 0.0, "states_at_fermi_level_with_spin_orbit_per_eV_per_atom": 0.53, "dimensions_of_bonding": 3, "is_polar": false, "nearest_neighbours_Å": {"Co–Ga": 2.35, "Hf–Co": 2.63}, "neighbours": {"Hf1": "4 Co at 2.76 Å, 5 Ga (1 at 2.84, 2 at 2.85 and 2 at 2.87 Å) and 6 Hf (2 at 3.23 and 4 at 3.48 Å)", "Hf2": "4 Co (1 at 2.63, 2 at 3.00 and 1 at 3.21 Å), 7 Ga at 2.79 to 3.07 Å and 5 Hf at 3.23 to 3.63 Å", "Co": "4 Ga (2 at 2.35, 1 at 2.41 and 1 at 2.52 Å) and 6 Hf at 2.63 to 3.21 Å", "Ga1": "2 Co at 2.41 Å (99° apart) and 7 Hf (4 at 2.79, 1 at 2.84 and 2 at 2.85 Å)", "Ga2": "3 Co (2 at 2.35 and 1 at 2.52 Å), 1 Ga at 2.70 Å and 6 Hf at 2.85 to 3.07 Å"}, "shortest_distances_of_other_pairs_Å": {"Co–Co": 3.67}, "lowest_mixture_of_other_formulas": [{"formula": "HfCoGa", "space_group": "P-62m", "share_of_atoms": 0.75, "formation_energy_eV_per_atom": -0.513, "structure_is_from": "the Materials Project"}, {"formula": "HfGa", "space_group": "I4_1/amd", "share_of_atoms": 0.25, "formation_energy_eV_per_atom": -0.604, "structure_is_by_analogy": true}], "energy_above_that_mixture_meV_per_atom": 69}, "structure": {"cell": {"a": 4.027, "b": 9.713, "c": 13.215}, "sites": [["Hf", "4c", 0, 0.1531, 0.25], ["Hf", "8f", 0, 0.4282, 0.1128], ["Co", "8f", 0, 0.3006, 0.6113], ["Ga", "4c", 0, 0.8606, 0.25], ["Ga", "8f", 0, 0.1313, 0.0337]], "relaxed_in": "r²SCAN", "before_relaxation": {"source": "a calculated one from the Alexandria database", "space_group": "Cmcm", "cell": {"a": 4.1, "b": 9.752, "c": 13.13}, "sites": [["Hf", "4c", 0, 0.1562, 0.25], ["Hf", "8f", 0, 0.4305, 0.1133], ["Co", "8f", 0, 0.3029, 0.6125], ["Ga", "4c", 0, 0.8629, 0.25], ["Ga", "8f", 0, 0.1337, 0.0327]]}}, "notes_on_the_results": {"notes": ["The HfGa in the mixture lies 29 meV per atom below a measured form, which is in space group Pbcm (COD 1522450).", "DFT often gives a metal weak moments that the real one lacks, so this one's may not be real.", "In its magnetic order, a distortion shifts atoms by up to 0.02 Å, which is averaged out in the structure that is given."]}, "run_times": {"relaxation_and_ground_state": ["The learned potential PET-OMat, first guess at the structure, which DFT may not use (16 atoms): 4 s on 4 vCPUs (AMD EPYC).", "r²SCAN single point, 4 runs (16 atoms): from 34 s to 66 s (both of those: 40 k-points, spin-polarised) on 4 vCPUs (Intel Xeon), summing to 3.2 min.", "r²SCAN single point, 15 runs: from 30 s (16 atoms, 160 k-points, spin-polarised, light settings) to 3.0 min (32 atoms, 96 k-points, spin-polarised, light settings) on 16 vCPUs, summing to 21 min.", "r²SCAN relaxation, 3 runs: from 22 s (16 atoms, 160 k-points, 5 steps) to 1.8 min (32 atoms, 80 k-points, spin-polarised, 7 steps) on 16 vCPUs, summing to 2.7 min.", "r²SCAN single point with band energies (32 atoms, 192 k-points, bands at 178 k-points, spin-polarised): 10 min on 16 vCPUs (Intel Xeon).", "r²SCAN single point with density of states (32 atoms, 40 k-points, 320-point k-mesh for the density of states, spin-polarised): 3.3 min on 16 vCPUs (Intel Xeon).", "r²SCAN+SOC single point with density of states (32 atoms, 40 k-points, 320-point k-mesh for the density of states): 17 min on 16 vCPUs (Intel Xeon).", "Together these used 15 vCPU-hours."]}}